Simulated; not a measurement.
{"fragment": "CCCHCHC(C)CC", "formula": "C8H2", "face": "Ru(10-15)", "about": "Part of a network of reactions for the thermal atomic layer deposition of Ru on itself. The slab was cut from the crystal at rev-vdW-DF2's lattice (a = 2.711, c = 4.276 Å), and is 7.2 Å thick, with its lowest 50% of atoms held. It has narrow (0001) terraces, between steps of both close-packed sorts. In rev-vdW-DF2's tests of this slab with Cl, CO and an adatom, a finer k-mesh than the energies' moved an energy of adsorption by up to 0.01 eV (0.6%), a wider cell (where the site was the same) by 0.01 eV (0.6%), and more held layers by 0.13 eV (7.0%), where the percentages are of those energies' mean size.", "method": "Plane-wave PAW DFT. rev-vdW-DF2 made the structures and vibrations, from starts that learned potentials proposed, and r²SCAN+rVV10, optB88-vdW and RPBE are single points on those structures. optB88-vdW is close kin to rev-vdW-DF2, so their agreement shows little, and RPBE has no dispersion, so it binds large fragments too weakly. A star marks what is adsorbed. Each fragment is alone in its cell on a clean face, where a film that grows is crowded and rough. Energies are electronic, with no zero-point energy unless they say so. The slab is Ru80, with its lowest 40 atoms held, in a cell of 1.35 nm² by 22.5 Å, with a dipole correction. Its k-mesh is 2×2 shifted for structures and 3×3 for energies, which are extrapolated from a Gaussian smearing of 0.2 eV. Each energy had a search for lower electronic states. rev-vdW-DF2's also tested for a magnet, and the other methods have spin only where it found one. Free molecules and solids were relaxed in rev-vdW-DF2 too, in cells and meshes of their own, and each method has one cutoff for them and the slab. Atoms count as bonded within 1.22 times the sum of their covalent radii plus 0.1 Å, and hollows of different stacking aren't told apart. Wavenumbers are with the slab held still, so by the reduced mass the stretch of a bond to one of its atoms is too low, by up to about half where that atom is much the lighter.", "search": "The learned potential PET-MAD relaxed 112 starts, which were made by docking it at random sites. It then tried 96 changes to the lowest. Another learned potential relaxed 144 more starts. DFT relaxed 3 of the proposed structures.", "known_errors": ["Against 9 binding energies of H, O and small molecules on Ru, Rh and Ir, derived from measurements, the mean absolute error was 0.33 eV (29% of the mean size) in rev-vdW-DF2, 0.49 (43%) in r²SCAN+rVV10, 0.33 (29%) in optB88-vdW and 0.29 (25%) in RPBE. In rev-vdW-DF2, all of them were too strong. RPBE's error is mostly that of NH₃ and two alkanes, which it binds too weakly or not at all. In rev-vdW-DF2, 7 differences between them of over 0.2 eV (0.61 on average) were 25% off, and 100% had the right sign. So rev-vdW-DF2 missed our pass mark (0.2 eV and 25%, with differences under 50% off and 85% right in sign). Trends between faces are barely tested. No measured case had a halogen, a precursor or a large ligand, or was on Mo or a compound.", "A random 75 early fragments were searched again, about three times as hard and from another seed. In rev-vdW-DF2 that found a state over 0.1 eV lower (3% of a mean formation energy) in 6 of them, by at most 0.8 eV. The larger ones among them had had about 50 to 65 starts on PET-MAD, where later ones have 112."], "first_starts_that_became_something_else_on_PET-MAD": {"CCCHCHCCCC*": 3, "cyclo[C(CC)CCCCHCH]*": 2, "cyclo[C(C)C(CHCHCC)C]*": 1, "cyclo[C(C)CCC(C)CHCH]*": 1, "others": 2}, "formation_energy_eV": {"reaction": "8 CH4(g) → CCCHCHC(C)CC* + 15 H2(g)", "rev-vdW-DF2": 8.33, "r²SCAN+rVV10": 9.31, "optB88-vdW": 8.68, "RPBE": 11.22, "range": "2.89 eV, 31% of their mean size (0.98 eV without RPBE)", "signs": "agree"}, "in_rev-vdW-DF2": {"bonded": "C to 3 Ru (×2); C to 2 Ru; C to 1 Ru (×4); C to 4 Ru", "bonds_to_the_slab_Å": {"C1–Ru(s)": [2.02, 2.03, 2.11], "C2–Ru(s)": [2.12, 2.23], "C3–Ru(s)": [2.21], "C5–Ru(s)": [2.43], "C7–Ru(s)": [2.39], "C8–Ru(s)": [2.0, 2.04, 2.04], "C9–Ru(s)": [2.02], "C10–Ru(s)": [2.07, 2.1, 2.33, 2.44]}, "own_bonds_Å": {"C1–C2": 1.41, "C2–C3": 1.45, "C3–C5": 1.43, "C5–C7": 1.44, "C7–C8": 1.46, "C7–C9": 1.46, "C9–C10": 1.36}, "bader_charge_e": -1.93, "bader_charges_e": {"C1": -0.46, "C2": -0.26, "C3": -0.07, "C5": -0.07, "C7": -0.01, "C8": -0.47, "C9": -0.27, "C10": -0.44}, "work_function_eV": {"clean": 4.87, "with_it": 4.65}, "d_band_centre_of_the_bonded_atoms_when_clean_eV": -1.45, "largest_move_of_a_slab_atom_Å": 0.16, "wavenumbers_cm-1": "190 221 259 275 297 359 373 384 399 428 455 471 502 562 579 613 698 790 856 885 936 1033 1119 1264 1316 1371 1383 1400 3049 3066", "poses_and_their_eV_above_it_on_the_structures_mesh": [["C to 4 Ru (×3); C to 2 Ru (×3); C to 1 Ru (×2)", -0.03], ["C to 3 Ru (×2); C to 2 Ru; C to 1 Ru (×4); C to 4 Ru", 0.0], ["C to 3 Ru (×2); C to 2 Ru; C to 1 Ru (×2); C to 4 Ru", 0.54]], "structure_Å": "C1 0.00 0.00 0.00; C2 1.13 0.19 0.81; C3 1.53 1.11 1.85; H4 2.17 0.73 2.64; C5 1.28 2.52 1.91; H6 1.79 3.05 2.72; C7 0.44 3.35 1.08; C8 -0.38 2.89 -0.04; C9 0.59 4.80 1.11; C10 0.31 5.83 0.27; Ru(s) 0.19 1.52 -1.45; Ru(s) 0.47 -1.25 -1.53; Ru(s) -1.93 -0.11 -0.61; Ru(s) 2.52 1.73 -0.02; Ru(s) 2.69 -0.93 -0.08; Ru(s) 2.18 4.48 -0.11; Ru(s) -0.12 4.25 -1.54; Ru(s) -2.27 2.62 -0.63; Ru(s) -0.45 6.88 -1.38; Ru(s) 1.84 7.18 -0.11"}, "run_times": ["a search for a fragment's poses with the learned potential PET-MAD (90 atoms): 901 s on 16 vCPUs (AMD EPYC).", "relaxations with a learned potential, and not DFT (90 atoms): 22 s on one shared H100.", "rev-vdW-DF2 relaxation of a slab, 4 runs (80 to 90 atoms): 45 to 228 s each on 16 vCPUs (AMD EPYC, Intel Xeon).", "rev-vdW-DF2 single point on a slab, with a search for lower electronic states, 4 runs (80 to 90 atoms): 29 to 623 s each on 16 vCPUs (AMD EPYC, Intel Xeon).", "r²SCAN+rVV10 single point on a slab, with a search for lower electronic states, 2 runs (80 to 90 atoms): 156 to 313 s each on 16 vCPUs (AMD EPYC).", "optB88-vdW single point on a slab, with a search for lower electronic states, 2 runs (80 to 90 atoms): 54 to 63 s each on 16 vCPUs (AMD EPYC).", "RPBE single point on a slab, with a search for lower electronic states, 2 runs (80 to 90 atoms): 37 to 48 s each on 16 vCPUs (AMD EPYC).", "rev-vdW-DF2 force constants of an adsorbate by finite differences in the DFT code, 2 runs (90 atoms): 675 to 1,263 s each on 16 vCPUs (AMD EPYC, Intel Xeon)."]}